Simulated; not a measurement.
{"formula": "Zr6ZnSn", "space_group": "Pm-3", "property": "Bader charges", "method": {"name": "r²SCAN, with Bader's analysis of the density", "program": "our DFT code", "known_error": "In our tests on over 100 crystals, our DFT code's and VASP's mean charges of an element differed by 0.01 e in the median, and by about 0.3 e at most, in perchlorates, where our DFT code's match a calculation with all the electrons."}, "notes": ["A Bader charge is not an oxidation state: in a salt it's usually smaller, and in an alloy it also counts how the atoms share the space.", "Our own script averages the atoms' charges, and gives any maximum of the density on a bond between two like atoms of a non-metal or metalloid to those atoms.", "Electrons between the atoms, as in an electride, count as an atom's unless the density has a maximum there.", "The values leave out spin–orbit coupling."], "structure": {"cell": {"a": 5.569}, "sites": [["Zr", "6f", 0.2453, 0, 0.5], ["Zn", "1a", 0, 0, 0], ["Sn", "1b", 0.5, 0.5, 0.5]], "relaxed_in": "r²SCAN", "starting_structure": "a calculated one from the Alexandria database"}, "values": {"mean_charges_e": {"Zr": 0.53, "Zn": -1.45, "Sn": -1.72}, "mean_basin_volumes_Å3": {"Zr": 19.8, "Zn": 24.0, "Sn": 29.9}}, "ground_state": {"method": "r²SCAN", "program": "our DFT code", "energy_above_hull_meV_per_atom": 44, "magnetic_order": "none"}, "run_times": {"this_property": ["Our DFT code, r²SCAN single point with Bader charges (8 atoms, 500 k-points): 16 s on 4 vCPUs (AMD EPYC)."]}}